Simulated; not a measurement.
{"formula": "MoF5", "space_group": "C2/c", "property": "effective masses", "method": {"name": "r²SCAN+U+rVV10 without spin–orbit coupling or phonons, as the bare bands' conductivity masses, averaged over each edge's carriers at 300 K", "program": "The DFT code and BoltzTraP2 26.3.1"}, "notes": ["A carrier's mass is the harmonic mean over directions.", "The distance to the next band is the least at one k-point, among the states within 0.1 eV of the edge.", "A density-of-states mass is that of one band with both spins which would hold as many carriers.", "The moments are held in their order, which a real crystal may have lost at 300 K. Another order, even of nearly the same energy, can halve or double a heavy mass.", "Values are capped at 50 mₑ. A heavier mass is only rough, and the interpolation's noise can make it far too light.", "These masses can depend strongly on the U, and with the same U two codes differed by a quarter in one of our tests. Real carriers in such a crystal may hop as small polarons, which are left out.", "Coordinates of k are in the reciprocal axes of the conventional cell.", "The remaining notes are on the crystal's structure and ground state.", "r²SCAN+U+rVV10 can choose the wrong magnetic order, or give one to a crystal that really has none.", "A U can give moments to a compound with one d electron that really has none, as it does the metal SrVO₃, and VO₂, whose ions really pair."], "caution": "Some of these results are doubtful; see the notes after them.", "structure": {"cell": {"a": 5.181, "b": 9.119, "c": 7.228, "beta": 107.35}, "sites": [["Mo", "4c", 0.25, 0.25, 0], ["F", "4e", 0, 0.6724, 0.25], ["F", "8f", 0.0366, 0.1537, 0.4509], ["F", "8f", 0.1742, 0.4056, 0.1377]], "relaxed_in": "r²SCAN+U+rVV10 (U = 2.7 eV on Mo)", "starting_structure": "a calculated one from the Materials Project"}, "values": {"electron_mass_mₑ": 6.3, "electron_masses_by_direction_mₑ": {"along [101]": 2.5, "along b": 21, "at 19° from [10−1]": 40}, "electron_density_of_states_mass_mₑ": 5.3, "effective_density_of_conduction_states_at_300_K_per_cm3": 3.1e+20, "conduction_bottom_at": "Γ", "distance_to_the_next_conduction_band_of_its_spin_eV": 0.33, "distance_to_the_conduction_bottom_of_the_other_spin_eV": 0.53, "hole_mass_mₑ": 12, "hole_masses_by_direction_mₑ": {"at 5° from [101]": 6.6, "at 15° from [10−1]": 11, "along b": "over 50"}, "hole_density_of_states_mass_mₑ": 12, "effective_density_of_valence_states_at_300_K_per_cm3": 1.1e+21, "valence_top_at": "near k = (0.52, 0.06, 0.24)", "distance_to_the_next_valence_band_of_its_spin_eV": 0.0, "distance_to_the_valence_top_of_the_other_spin_eV": 2.53}, "ground_state": {"method": "r²SCAN+U+rVV10", "program": "dft", "energy_above_hull_meV_per_atom": 61, "magnetic_order": "ferromagnetic", "kind_of_order_is_decided_in_this_method": false}, "notes_on_the_results": {"notes": ["Holes, whose edge lies at a point near k = (0.52, 0.06, 0.24): 6.62 mₑ at 5° from [101], 10.9 at 15° from [10−1] and 60 along b, with a harmonic mean of 11.6. Their density-of-states mass, that of one band with both spins which would hold as many carriers as all their valleys do, is 12.2 mₑ. At the edge's own wavevector, the next band of its spin lies 0.27 eV lower. Among the states within 0.1 eV of the edge, that vertical distance falls to zero. The other spin's edge lies about 2.53 eV lower.", "The remaining notes are on the crystal's structure and ground state.", "The crystal's relaxation began in space group P2_1/c with 24 atoms in the primitive cell, and ended within 0.03 Å of the higher symmetry of space group C2/c.", "The crystal lies 61 meV per atom above another structure of this formula, one from the Materials Project in space group C2/m.", "The magnetic order is undecided, since the lowest states are too close to rank with confidence.", "The gap in r²SCAN+U+rVV10 may be too narrow, but a U on Mo or W can also open a gap in a crystal that is really a metal."], "on_the_method": {"known_error": "We have no test on magnets or on bands as narrow as its electrons' and holes', whose masses depend strongly on the functional and the U, and whose real carriers often hop as small polarons."}}, "run_times": {"this_property": ["r²SCAN+U+rVV10 single point with band energies, 6 runs (12 atoms, 245 k-points, spin-polarised): from 7 s (bands at 1 k-point) to 35 s (bands at 320 k-points) on 16 vCPUs (Intel Xeon), summing to 1.9 min.", "BoltzTraP2, band interpolation and Boltzmann transport (12 atoms, 4 bands, 620 irreducible k-points): 5 s on 4 vCPUs (AMD EPYC).", "Together these used 31 vCPU-minutes."]}}